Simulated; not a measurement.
{"formula": "SrAs2O6", "space_group": "P-31m", "property": "point defect", "of": {"defect": "As vacancy"}, "method": {"name": "r²SCAN supercell at one k-point, searched from several starting structures in PBEsol, corrected for its size, and set against HSE06's band edges", "program": "VASP 6.6.1, with our DFT code for the band edges and the permittivity, our DFT code for the search for higher spins, and pydefect 0.10.1 for the correction", "known_error": "This sort of defect wasn't checked systematically, but donors' levels deeper than 0.1 eV were 0.4 eV from measured ones on average, and anion vacancies' 0.6 eV, and localised holes were up to 0.8 eV too deep; formation energies were 0.5 eV off for Schottky and Frenkel pairs, nearly all in halides, and a like calculation of neutral oxygen vacancies was 0.8 eV off."}, "notes": ["Charges from +3 to −5 were calculated, in a supercell of 72 atoms whose images lie 9.7 Å apart. There, at one mean-value k-point, away from Γ, VASP relaxed 70 defect structures with PBEsol, and then, with r²SCAN, the best at each charge that the defect held. A relaxation stops, often at its first step in the second functional, once it is predicted to gain under 4 meV more in the first or 8 meV in the second, and that gain is counted. One that runs out of steps may have up to 50 meV left. The size correction (after Kumagai and Oba) uses a static permittivity of 6.9 to 11.0 by axis.", "O₂ is taken as no richer than at 1000 K and 1 bar, and all else is at 0 K.", "The remaining notes are on the crystal's structure and ground state.", "The gap in r²SCAN is typically 20 to 30% too narrow, by our tests."], "caution": "Some of these results are doubtful; see the notes after them.", "structure": {"cell": {"a": 4.871, "c": 5.461}, "sites": [["Sr", "1a", 0, 0, 0], ["As", "2d", "1/3", "2/3", 0.5], ["O", "6k", 0.3829, 0, 0.31]], "relaxed_in": "r²SCAN", "starting_structure": "a calculated one from the Materials Project"}, "values": {"host_band_gap_eV": 5.59, "stable_charges": null, "transition_levels": [{"charges": "+1/0", "above_valence_band_eV": 1.69, "below_conduction_band_eV": 3.91}, {"charges": "0/-1", "above_valence_band_eV": 2.59, "below_conduction_band_eV": 3.0}, {"charges": "-1/-2", "above_valence_band_eV": 3.82, "below_conduction_band_eV": 1.77}, {"charges": "-2/-3", "above_valence_band_eV": 3.93, "below_conduction_band_eV": 1.66}, {"charges": "-3/-4", "above_valence_band_eV": null, "below_conduction_band_eV": null}, {"charges": "-4/-5", "above_valence_band_eV": 5.43, "below_conduction_band_eV": 0.17, "kind": "hole localised at the defect"}], "formation_energy_with_fermi_level_at_valence_band_top_eV": {"+1": 6.43, "0": 8.11, "-1": 10.7, "-2": 14.52, "-3": 18.45, "-4": 22.92, "-5": 28.35}, "formation_energy_with_fermi_level_in_mid_gap_eV": 7.91, "growth_for_these_energies": {"favours_the_defect": "most", "chemical_potentials_from_elements_at_0_K_eV": {"As": -2.11}, "in_equilibrium_with": ["O₂ gas at 1000 K and 1 bar", "solid Sr₃(AsO₄)₂ from the Materials Project"]}, "opposite_growth": {"chemical_potentials_from_elements_at_0_K_eV": {"As": -0.62}, "in_equilibrium_with": ["solid Sr₃(AsO₄)₂ from the Materials Project", "solid As₂O₃ from the Materials Project"], "adds_to_formation_energy_eV": 1.49}, "unpaired_electrons": {"+1": 2, "0": 1, "-1": 0, "-2": 1, "-3": 0, "-4": 1, "-5": 0}, "capture_of_a_carrier": {"charge_before": 0, "captures": "electron", "zero_phonon_line_eV": 3.0, "relaxation_energy_eV": 2.56, "mean_phonon_energy_meV": null, "huang_rhys_factor": null, "classical_barrier_to_nonradiative_capture_eV": null, "emission_peak_if_radiative_eV": null, "emission_width_at_300_K_eV": null}}, "ground_state": {"method": "r²SCAN", "program": "our DFT code", "energy_above_hull_meV_per_atom": 0, "magnetic_order": "none"}, "notes_on_the_results": {"notes": ["Aligned by the mean electrostatic potential, HSE06's valence-band top lies 0.84 eV below r²SCAN's, and its conduction-band bottom 0.38 eV above r²SCAN's, whose gap is 4.37 eV with the supercell's settings. Unless it is said below, a deep level stays put while those edges move, so its depth changes by that edge's shift.", "The level (−3/−4) isn't settled, since if the localised hole comes out too deep, it comes out too near the valence band. The crossing (−3/−5) doesn't depend on that, and lies 4.95 eV above the valence-band top. At the level (−4/−5) the hole is localised on a single O (one with 1 As and 2 Sr neighbours). Its energy is taken from the orbital that it empties, in the distorted cell with that orbital filled, since r²SCAN would spread it out, and moves with the valence-band top from r²SCAN to HSE06.", "At a charge of −5, its 6 nearest O (at first 1.84 Å away) move about 0.25 Å outwards. At a charge of −3, its 6 nearest O (at first 1.84 Å away) move by up to 0.6 Å outwards and 0.3 Å inwards, and two O have formed a bond of 1.48 Å. At a charge of −2, with one unpaired electron and 88% of the atoms' spin on four O, its 6 nearest O (at first 1.84 Å away) move by up to 0.6 Å outwards and 0.4 Å inwards, and two O have formed a bond of 1.43 Å. At a charge of −1, one O atom nearby moves 1.5 Å, and then has 2 O at 1.45 to 1.48 Å. At a charge of 0, with one unpaired electron and 88% of the atoms' spin on three O, one O atom nearby moves 1.2 Å, and then has 1 O at 1.24 Å, while 2 other O atoms move 0.6 to 0.8 Å. At a charge of −4 the defect has the localised hole. 71% of its orbital is on one O, with 16% on another O nearby. The first O's bond to As, of 1.70 Å, lengthens by 0.06 Å, and its 2 bonds to Sr, of 2.26 to 3.00 Å, lengthen by between 0.11 and 0.33 Å. The O moves 0.24 Å relative to those neighbours.", "Where a closed shell's last filled and first empty orbitals lay close in energy and were at least partly localised, our DFT code relaxed it in r²SCAN both without spin and as a triplet. For the charge of +3, where they lay 0.34 eV apart, the triplet was then relaxed in VASP too, and there it lies 2.09 eV lower than the closed shell, and so takes its place. For the charge of +1, where they lay 0.98 eV apart, the triplet was then relaxed in VASP too, and there it lies 0.28 eV lower than the closed shell, and so takes its place. No state with opposed spins and no net moment was sought.", "At a charge of 0 the defect can capture an electron from the conduction-band bottom, which frees 3.00 eV. The atoms then rearrange, by 15.5 amu^½ Å in mass-weighted distance, and give 2.56 eV to phonons, so the emission peaks at 0.44 eV. Of that relaxation, 0.41 eV is the correction for the cell's size, mostly for the ions' polarisation beyond it. The motion and its forces are only those within the cell. An atom moves by 1.5 Å or more, so that distance is too long if a like site lies nearer. By the forces that set off that motion, the phonons' mean energy is 44 meV, and so the Huang–Rhys factor is 59. That makes the band 0.79 eV wide at half its height in the cold, and 0.95 eV at 300 K. The two states' parabolas cross 0.02 eV up, which is the classical barrier to capture without light. Any error in HSE06's gap passes into these energies. One pair of parabolas doesn't describe so long a move, so the phonons' energy, the Huang–Rhys factor and the barrier can't be trusted. By these energies so much of what the capture frees goes to phonons that it would hardly give light, so its peak and width are only for information. The electron is taken from its band's edge, though by this method it first traps itself in this crystal, by 0.39 eV, which would lower the zero-phonon line by as much. In our tests in GaN, this method's emission peaks were 0.15 to 0.9 eV too low.", "At a charge of −3 or above, the vacancy's holes can bond the anions around it in many ways. So further starting structures brought those anions together, or moved one towards the empty site. The most promising new structures, if any, were also relaxed in r²SCAN, and count where it finds them clearly lower. A still lower one isn't ruled out. At a charge of −5 the correction for the cell's size is 6.8 eV. It takes the charge as a point, and hasn't been tested here at so high a charge, so what rests on that state is less sure than usual.", "This method gives each carrier all of its band edge's move from r²SCAN to HSE06, or none of it, though a carrier may really take a part. Carriers that several atoms near the defect share are given none, which may leave the calculated state too low at a charge of +3, +2, +1 and 0. That leaves the list of stable charges and the level (+3/+1) unsettled.", "At a charge of +3, but for the move of the valence-band top to HSE06's, holes are bound hardly more deeply than in the perfect crystal, if at all, and may lie on the host. So that charge isn't counted. By this method a hole also traps itself in the perfect crystal, by 0.89 eV, so no more than the rest of its depth binds it to the defect. Whether a charge more positive than +1 is stable isn't known, since that turns on an energy that this method can't give.", "These numbers aren't settled, and are only for information. The charges that came out stable are +3, +1, 0, −1, −2, −3, −4 and −5. With the Fermi level at the valence-band top, the formation energy came out at 4.77 eV at a charge of +3 and 5.63 eV at +2. Counted from the valence-band top, the runs put the level (+3/+1) at 0.83 eV and the level (−3/−4) at 4.47 eV.", "The size correction reaches 6.8 eV, so the energy at a charge of −3 and −5 is less sure. By this method, the last electron at a charge of −5 is bound hardly more deeply, if at all, than one that traps itself in the perfect crystal, which gains 0.39 eV with its self-interaction avoided. So it may belong or pass to the host, and that charge may not be stable. The charge −2 is stable by only 0.06 eV, which is within this method's error, so it may not be stable at all. Its structure at a charge of +1 isn't described here, and may differ by bonds that are broken or made. Only the nearest neighbours are listed, so longer bonds may be left out. HSE06 often makes so wide a gap too narrow, by a few tenths of an eV or, in the widest, by over 2 eV, so levels may lie further from one edge or both than is given, and one just inside the true gap may be missed. The edges' error also passes into the formation energies of charged states, and of those with a shallow or localised carrier.", "Another form of this crystal is 1 meV per atom lower, so this one may be unstable to a distortion that this supercell can't hold."]}, "run_times": {"this_property": ["Our DFT code, r²SCAN single point (9 atoms, 96 k-points): 3 s on 4 vCPUs (AMD EPYC 9R45).", "Our DFT code, HSE06 single point with band energies (9 atoms, 4×4×4 k-mesh, bands at 5 k-points): 32 s on 16 vCPUs (Intel Xeon).", "Our DFT code, r²SCAN single point with band energies (9 atoms, 6×6×6 k-mesh, bands at 4 k-points): 6 s on 4 vCPUs (Intel Xeon).", "Our DFT code, r²SCAN DFPT Γ-point phonons, permittivity and Born charges with their ground state (9 atoms, 96 k-points, further k-points of its own for the field's response): 12 s on 16 vCPUs (AMD EPYC).", "pydefect, finite-size charge corrections, 93 runs: 2 to 5 s each on 4 vCPUs, summing to 3.7 min.", "Our DFT code, r²SCAN relaxation of a supercell's atoms, to compare its spins, 4 runs (71 atoms, 1 k-point): from 68 s (4 steps) to 23 min (spin-polarised, 33 steps) on 4 vCPUs (Intel Xeon), summing to 31 min.", "Its runs, timed or not, include those on the perfect crystal, and any on an element, but not those behind its hull of competing phases."]}}